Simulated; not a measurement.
{"formula": "As2SeS2", "space_group": "P2_1/c", "property": "point defect", "of": {"defect": "F on Se's site"}, "method": {"name": "HSE06 supercell at one k-point, with the atoms held where r²SCAN+rVV10 left them after a search in PBEsol, and corrected for its size", "program": "VASP 6.6.1, with our DFT code for the band gap and the permittivities, and pydefect 0.10.1 for the correction", "known_error": "Twenty donors' levels were 0.13 eV from measured ones on average, but the eight deeper than 0.1 eV were 0.3 off and the worst 1.2."}, "notes": ["Charges from +1 to −1 were calculated, in a supercell of 60 atoms whose images lie 9.5 Å apart. There, at one mean-value k-point, away from Γ, VASP relaxed eleven defect structures with PBEsol, and then, with r²SCAN+rVV10, the best at each charge that the defect held. A relaxation stops, often at its first step in the second functional, once it is predicted to gain under 4 meV more in the first or 8 meV in the second, and that gain is counted. One that runs out of steps may have up to 50 meV left. The size correction (after Kumagai and Oba) uses a static permittivity of 7.8 to 15.4 by axis.", "Only the nearest neighbours are listed, so longer bonds may be left out.", "The remaining notes are on the crystal's structure and ground state.", "The gap in r²SCAN+rVV10 is typically 20 to 30% too narrow, by our tests."], "caution": "The crystal's structure or ground state is in some doubt; see the notes after the results.", "values": {"host_band_gap_eV": 1.79, "stable_charges": [1, 0, -1], "transition_levels": [{"charges": "+1/0", "above_valence_band_eV": 1.1, "below_conduction_band_eV": 0.69}, {"charges": "0/-1", "above_valence_band_eV": 1.38, "below_conduction_band_eV": 0.41}]}, "structure": {"cell": {"a": 4.483, "b": 9.458, "c": 11.921, "beta": 107.48}, "sites": [["As", "4e", 0.053, 0.1288, 0.2785], ["As", "4e", 0.2881, 0.673, 0.9833], ["Se", "4e", 0.1802, 0.0825, 0.6633], ["S", "4e", 0.0602, 0.7044, 0.5987], ["S", "4e", 0.3688, 0.6313, 0.3831]], "relaxed_in": "r²SCAN+rVV10", "starting_structure": "a calculated one from the Alexandria database"}, "ground_state": {"method": "r²SCAN+rVV10", "program": "our DFT code", "energy_above_hull_meV_per_atom": 20, "magnetic_order": "none"}, "notes_on_the_results": {"notes": ["VASP then ran HSE06 on four of the defect's structures and on the perfect cell, with the atoms held. Those are the states that were stable in r²SCAN or might become so, and the hybrid hasn't tested any other charge. The valence-band top is the perfect cell's highest level, moved by r²SCAN's step from its k-point to the true top, and the gap of 1.8 eV is HSE06's by our DFT code.", "As the Fermi level rises through the gap, the defect's charge goes from +1 to 0, then −1. (+1/0) lies 1.10 eV above the valence-band top and 0.69 eV below the conduction-band bottom. (0/−1) lies 1.38 eV above the valence-band top and 0.41 eV below the conduction-band bottom.", "Counting from the valence-band top, the study from r²SCAN+rVV10's energies, in the same gap, has (+1/0) at 1.02 eV; (0/−1) at 1.28 eV.", "At a charge of +1, it has 1 As at 1.81 Å, where Se had 2 As at 2.45 Å (of which 1 As is now 3.08 Å away), and lies 0.9 Å off the site. At a charge of 0, with one unpaired electron and 62% of the atoms' spin on one As, it has 1 As at 1.83 Å, where Se had 2 As at 2.45 Å (of which 1 As is now 2.94 Å away), and lies 0.7 Å off the site. At a charge of −1, it has 1 As at 1.82 Å, where Se had 2 As at 2.45 Å (of which 1 As is now 3.11 Å away), and lies 0.8 Å off the site.", "The remaining notes are on the crystal's structure and ground state.", "The crystal lies 20 meV per atom above another structure of this formula, one from our own calculations in space group P2_1/c too but with its atoms arranged differently."]}, "run_times": {"this_property": ["Our DFT code, r²SCAN single point, 2 runs (20 atoms): 12 s (20 k-points) and 32 s (84 k-points) on 4 vCPUs (Intel Xeon 6975P-C).", "Our DFT code, r²SCAN single point with band energies, 2 runs (20 atoms, 20 k-points): 24 s (bands at 19 k-points) and 32 s (bands at 63 k-points) on 4 vCPUs.", "Our DFT code, r²SCAN single point with band energies (20 atoms, 48 k-points, bands at 4 k-points): 7 s on 16 vCPUs (AMD EPYC).", "Our DFT code, HSE06 single point with band energies (20 atoms, 45 k-points, bands at 2 k-points): 4.6 min on 32 vCPUs (AMD EPYC).", "Our DFT code, r²SCAN DFPT Γ-point phonons, permittivity and Born charges with their ground state (20 atoms, 48 k-points, further k-points of its own for the field's response): 8 s on one H100 GPU.", "pydefect, finite-size charge corrections, 17 runs: 2 to 4 s each on 4 vCPUs, summing to 41 s.", "Its runs, timed or not, include those on the perfect crystal, and the semilocal search for the defect's structures."]}}